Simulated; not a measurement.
{"formula": "IrSbP", "space_group": "P2_1/c", "property": "self-trapping of a carrier as a small polaron", "of": {"carrier": "hole"}, "method": {"name": "r²SCAN supercell at one k-point, searched from several distortions in PBEsol, with the carrier's self-interaction avoided by taking its energy from an orbital of the distorted, neutral cell and its forces from a run with a twentieth of it", "program": "VASP 6.6.1, with our DFT code for the permittivities", "known_error": "In 34 cases in oxides and halides, of which only three were free holes, it agreed with measurement on whether a carrier traps itself."}, "notes": ["A starting distortion around a single atom was calculated for Ir, Sb and P. Much of the valence-band top lies on Ir.", "The values leave out spin–orbit coupling."], "caution": "The crystal's structure or ground state is in some doubt; see the notes after the results.", "values": {"trapping_energy_eV": 0.0}, "structure": {"cell": {"a": 6.246, "b": 6.19, "c": 6.265, "beta": 112.44}, "sites": [["Ir", "4e", 0.2058, 0.0168, 0.2018], ["Sb", "4e", 0.3434, 0.623, 0.1372], ["P", "4e", 0.1487, 0.136, 0.8254]], "relaxed_in": "r²SCAN", "starting_structure": "a calculated one from the Alexandria database"}, "ground_state": {"method": "r²SCAN", "program": "our DFT code", "energy_above_hull_meV_per_atom": 0, "magnetic_order": "none"}, "notes_on_the_results": {"notes": ["The supercell has 72 atoms, and its images lie 11.7 Å apart. In that cell, at one mean-value k-point, away from Γ, VASP relaxed five starting distortions with PBEsol, in which none bound the hole, and then the likeliest of them with r²SCAN. In r²SCAN, at that k-point, the undistorted cell's highest filled orbital is 34% on Sb, 34% on Ir and 33% on P, counting only what lies within spheres about the atoms.", "No self-trapped hole was found. From the likeliest starting structure it spread too far to count as localised in both functionals, even when the forces that it exerts on the atoms were artificially increased. So the trapping energy is given as 0. A large polaron, wider than the cell, isn't ruled out.", "The remaining notes are on the crystal's structure and ground state.", "Without spin–orbit coupling, a narrow gap in r²SCAN of a compound of Sb, Te, Hg or Tl can be too wide as well as too narrow."]}, "run_times": {"this_property": ["Our DFT code, r²SCAN single point (12 atoms, 48 k-points): 11 s on 4 vCPUs (Intel Xeon).", "Our DFT code, r²SCAN DFPT Γ-point phonons, permittivity and Born charges with their ground state (12 atoms, 5×5×5 k-mesh, further k-points of its own for the field's response): 1.9 min on 16 vCPUs (AMD EPYC)."]}}